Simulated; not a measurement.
{"material": "Ni(111) on YF₃(111) (β-YF₃ structure)", "family": "metal films on oxides and halides", "design": {"metal": "Ni(111)", "substrate": "YF3(111)"}, "interface": "Ni(111) on YF₃(111) (β-YF₃ structure)", "metal_structure": "fcc", "model": "A clean film on a clean face, at 0 K. It is strained to a common cell with at least six of its atoms to a layer, and never to a smaller one or a multiple of that, even where the two lattices match, so it usually meets the face at many different sites. The work of adhesion is the work to part them, or twice the metal's surface energy if that is less. The contact angle follows from it by the Young–Dupré equation.", "method": "r²SCAN+rVV10 with PAW at 450 eV, in the DFT code. The learned potential PET-MAD searched for the face's reconstruction and the film's placing, and DFT relaxed the lowest that it found, with the ceramic's lower half held and the film's outer layers rigid. There is no dipole correction. Each material's crystal and surface energy, and an insulator's band edges, were calculated once beforehand, and aren't among this design's timed runs.", "check_against_measurements": {"summary": "The work of adhesion was compared with published wetting, mostly read at second hand (Harding 1970, Ogino 1973, Li 1992, Gladkikh 2015, and others). Nearly all is of liquid drops, whose works were divided by 0.78, the median ratio of the liquids' measured tensions to the calculated surface energies. On 46 pairs, changes were 0.73 J/m² off, against 0.84 for predicting none, but changes of substrate alone were no better than predicting none, and Fe, Co and Ni on silica came out about 1 J/m² too low. So the least change is supported only for a change of metal. A single contact angle, fitted to all pairs, does better, at 0.60. Pairs that reacted in the laboratory were left out, though some are allowed here, such as Ti on MgO. The angle was not scored, and the height and the barrier are unchecked. Three pairs that were found later, on Y₂O₃ and BaTiO₃, were missed by 0.4 to 0.6 J/m², and leave those figures nearly as they are. Only 16 of the listed crystals were compared, so the rest are unchecked, as are films of Sb, Bi and compounds.", "properties": {"work of adhesion": {"bar": "missed, with an error in a change of 0.73 J/m² where at most 0.45 was allowed, and 73% of signs right where 80% were needed", "least_change_taken_as_resolved": "0.8 J/m²"}}, "failed": {"a work of adhesion's change between two substrates": "an error in a change of 0.68 J/m², against a bar of 0.45 and 0.60 for predicting no change"}}, "warnings": ["The pair was screened for reactions by a potential with no spin, which can miss this metal's."], "work_of_adhesion_J_per_m2": 0.71, "work_to_part_J_per_m2": 0.71, "work_to_part_before_sides_relax_J_per_m2": 0.99, "work_to_part_by_PET_MAD_J_per_m2": 0.48, "given_back_as_sides_relax_J_per_m2": {"film": 0.05, "ceramic": 0.23}, "contact_angle_degrees": 136, "metal_surface_energy_J_per_m2": 2.47, "ceramic_surface_energy_mean_of_both_faces_J_per_m2": 0.97, "first_layer_above_highest_ceramic_atom_angstrom": 1.93, "first_layer_to_nearest_ceramic_atom": {"Ni–F": {"least_angstrom": 2.01, "mean_angstrom": 2.68, "film_atoms": 22, "film_atoms_near_the_least": 8, "near_means_within_angstrom": 0.35}, "Ni–Y": {"least_angstrom": 2.84, "mean_angstrom": 3.55, "film_atoms": 22, "film_atoms_near_the_least": 3, "near_means_within_angstrom": 0.35}}, "in_the_top_angstrom_of_a_cell_of_the_bare_face": "4 F", "area_angstrom2": 119.0, "film_principal_strains": [0.0571, -0.0161], "angle_as_laid_between_film_shortest_in_plane_bond_and_face_shortest_repeat_degrees": 16.8, "k_mesh": [3, 2, 1], "electron_barrier_with_HSE06_edges_eV": 4.15, "ceramic_HSE06_gap_on_its_mesh_eV": 10.32, "barrier_range_over_the_middle_atoms_eV": 0.9, "barrier_definition": "The bulk's HSE06 conduction edge, lined up on the electrostatic potential at the slab's middle atoms, less the slab's r²SCAN+rVV10 Fermi level. The range is the span of those atoms' line-ups. That span is between single sites of a thin, relaxed slab, and isn't the mean's error. In 173 test designs the innermost atoms alone moved the mean by at most about 0.25 eV.", "bulk_HSE06_and_r2SCAN_edges_seconds_on_16_CPUs": 31, "crystals": ["YF₃ is indexed in Pnma, with a = 6.364 Å, b = 6.838 Å, c = 4.347 Å, as DFT relaxed it. It started from the Crystallography Open Database's entry 4124705, which PET-MAD relaxed first."], "structure_relaxed_by_PET_MAD": {"cell_angstrom": [[-5.256, 7.723, 0.0], [-10.159, -7.723, 0.0], [0.0, 0.0, 28.033]], "elements": ["F", "F", "F", "F", "F", "F", "F", "F", "Y", "Y", "F", "F", "F", "F", "Y", "Y", "Y", "Y", "F", "F", "F", "F", "Y", "Y", "F", "F", "F", "F", "F", "F", "F", "F", "F", "F", "F", "F", "F", "F", "F", "F", "Y", "Y", "F", "F", "F", "F", "Y", "Y", "Y", "Y", "F", "F", "F", "F", "Y", "Y", "F", "F", "F", "F", "F", "F", "F", "F", "F", "F", "F", "F", "F", "F", "F", "F", "Y", "Y", "F", "F", "F", "F", "Y", "Y", "Y", "Y", "F", "F", "F", "F", "Y", "Y", "F", "F", "F", "F", "F", "F", "F", "F", "Ni", "Ni", "Ni", "Ni", "Ni", "Ni", "Ni", "Ni", "Ni", "Ni", "Ni", "Ni", "Ni", "Ni", "Ni", "Ni", "Ni", "Ni", "Ni", "Ni", "Ni", "Ni", "Ni", "Ni", "Ni", "Ni", "Ni", "Ni", "Ni", "Ni", "Ni", "Ni", "Ni", "Ni", "Ni", "Ni", "Ni", "Ni", "Ni", "Ni", "Ni", "Ni", "Ni", "Ni", "Ni", "Ni", "Ni", "Ni", "Ni", "Ni", "Ni", "Ni", "Ni", "Ni", "Ni", "Ni", "Ni", "Ni", "Ni", "Ni", "Ni", "Ni", "Ni", "Ni", "Ni", "Ni", "Ni", "Ni", "Ni", "Ni", "Ni", "Ni", "Ni", "Ni", "Ni", "Ni", "Ni", "Ni", "Ni", "Ni", "Ni", "Ni", "Ni", "Ni", "Ni", "Ni", "Ni", "Ni"], "positions_angstrom": [[-11.146, -0.928, 5.5], [-3.438, -0.928, 5.5], [-6.653, 1.328, 5.818], [-9.105, -6.395, 5.818], [-11.129, -4.061, 6.091], [-8.677, 3.662, 6.091], [-13.343, -2.385, 6.112], [-5.636, -2.385, 6.112], [-13.104, -0.273, 6.529], [-5.397, -0.273, 6.529], [-5.092, 3.462, 6.693], [-7.544, -4.262, 6.693], [-3.566, 1.261, 6.56], [-11.274, 1.261, 6.56], [-9.705, -0.399, 7.004], [-1.998, -0.399, 7.004], [-2.931, 3.373, 7.166], [-10.638, 3.373, 7.166], [-1.232, 1.601, 7.388], [-8.939, 1.601, 7.388], [-5.026, 6.955, 7.369], [-7.478, -0.768, 7.369], [-9.539, -4.764, 7.475], [-7.087, 2.959, 7.475], [-9.298, -2.45, 7.773], [-6.847, 5.274, 7.773], [-11.646, -0.984, 8.098], [-3.938, -0.984, 8.098], [-5.696, 1.221, 8.188], [-13.403, 1.221, 8.188], [-11.407, -3.741, 8.595], [-8.955, 3.982, 8.595], [-3.597, 4.926, 8.676], [-6.049, -2.798, 8.676], [-9.341, -0.24, 9.17], [-1.634, -0.24, 9.17], [-3.288, 2.166, 9.217], [-10.995, 2.166, 9.217], [-5.745, 3.548, 9.325], [-8.196, -4.175, 9.325], [-5.464, 5.787, 9.659], [-7.916, -1.936, 9.659], [-10.079, -5.864, 9.786], [-7.628, 1.859, 9.786], [-13.772, -0.612, 9.885], [-6.065, -0.612, 9.885], [-12.077, -2.146, 10.058], [-4.37, -2.146, 10.058], [-5.443, 1.569, 10.392], [-13.149, 1.56, 10.386], [-11.44, 0.024, 10.601], [-3.728, 0.04, 10.617], [-9.874, -2.453, 10.692], [-7.411, 5.271, 10.717], [-1.882, 1.394, 10.796], [-9.592, 1.39, 10.782], [-11.749, -4.13, 11.162], [-9.311, 3.597, 11.146], [-4.031, 4.966, 11.299], [-6.457, -2.771, 11.258], [-8.186, -0.345, 11.311], [-5.763, 7.367, 11.362], [-3.737, 2.249, 11.846], [-11.453, 2.241, 11.811], [-6.063, 3.175, 11.956], [-8.531, -4.583, 11.944], [-11.781, -1.843, 12.322], [-4.094, -1.823, 12.297], [-5.857, 0.411, 12.357], [-13.541, 0.379, 12.345], [-10.676, -5.828, 12.736], [-8.232, 1.886, 12.688], [-10.359, -3.563, 12.919], [-7.933, 4.164, 12.906], [-2.349, 0.193, 13.148], [-10.067, 0.2, 13.019], [-8.485, -2.243, 13.006], [-6.044, 5.49, 13.172], [-4.35, 3.865, 13.347], [-6.762, -3.857, 13.288], [-7.911, -0.181, 13.495], [-5.404, 7.572, 13.554], [-13.891, -1.678, 13.993], [-6.211, -1.701, 13.932], [-12.368, -3.981, 13.834], [-9.901, 3.718, 13.809], [-12.03, -0.263, 13.945], [-4.378, -0.268, 13.934], [-4.21, 1.907, 14.43], [-11.699, 1.914, 14.407], [-6.481, 3.458, 14.519], [-8.669, -4.159, 14.525], [-10.61, -2.002, 14.551], [-3.101, -2.049, 14.569], [-6.436, 0.736, 14.756], [-13.971, 0.827, 14.707], [-10.499, 6.906, 16.746], [-8.635, 5.23, 16.563], [-11.97, 11.184, 16.529], [-10.016, 9.405, 16.625], [-12.855, 6.233, 16.658], [-10.978, 4.502, 16.655], [-9.074, 2.737, 16.644], [-12.396, 8.676, 16.606], [-13.329, 3.786, 16.532], [-11.381, 2.006, 16.515], [-14.741, 8.006, 16.623], [-15.638, 3.075, 16.701], [-13.748, 1.265, 16.633], [-17.064, 7.286, 16.762], [-15.223, 5.589, 16.56], [-17.894, 2.376, 16.671], [-16.077, 0.607, 16.668], [-14.128, -1.197, 16.667], [-17.531, 4.823, 16.676], [-8.188, 7.67, 16.694], [-16.439, -1.79, 16.664], [-19.812, 4.148, 16.701], [-11.051, 8.268, 18.594], [-9.143, 6.473, 18.604], [-7.272, 4.706, 18.544], [-10.648, 10.704, 18.568], [-13.374, 7.561, 18.576], [-11.502, 5.782, 18.613], [-9.592, 4.044, 18.574], [-12.954, 9.996, 18.538], [-13.828, 5.077, 18.537], [-11.932, 3.334, 18.523], [-10.042, 1.591, 18.574], [-16.135, 4.399, 18.593], [-14.23, 2.617, 18.573], [-12.361, 0.913, 18.589], [-15.67, 6.839, 18.603], [-18.461, 3.68, 18.607], [-16.563, 1.931, 18.61], [-14.673, 0.162, 18.593], [-18.03, 6.14, 18.619], [-18.896, 1.233, 18.605], [-16.989, -0.539, 18.614], [-15.114, -2.284, 18.61], [-11.576, 9.575, 20.532], [-9.681, 7.82, 20.532], [-7.786, 6.065, 20.532], [-5.891, 4.31, 20.532], [-13.901, 8.873, 20.532], [-12.006, 7.118, 20.532], [-10.11, 5.363, 20.532], [-8.216, 3.607, 20.532], [-14.33, 6.416, 20.532], [-12.435, 4.661, 20.532], [-10.54, 2.905, 20.532], [-16.655, 5.714, 20.532], [-14.76, 3.958, 20.532], [-12.865, 2.203, 20.532], [-10.97, 0.448, 20.532], [-18.98, 5.012, 20.532], [-17.085, 3.256, 20.532], [-15.19, 1.501, 20.532], [-13.295, -0.254, 20.532], [-19.41, 2.554, 20.532], [-17.515, 0.799, 20.532], [-15.62, -0.956, 20.532], [-10.599, 6.767, 22.533], [-8.704, 5.012, 22.533], [-12.064, 10.98, 22.533], [-10.169, 9.224, 22.533], [-12.924, 6.065, 22.533], [-11.029, 4.31, 22.533], [-9.134, 2.554, 22.533], [-12.494, 8.522, 22.533], [-13.354, 3.607, 22.533], [-11.458, 1.852, 22.533], [-14.819, 7.82, 22.533], [-15.678, 2.905, 22.533], [-13.783, 1.15, 22.533], [-17.144, 7.118, 22.533], [-15.249, 5.363, 22.533], [-18.003, 2.203, 22.533], [-16.108, 0.448, 22.533], [-14.213, -1.307, 22.533], [-17.574, 4.661, 22.533], [-8.274, 7.469, 22.533], [-16.538, -2.01, 22.533], [-19.898, 3.958, 22.533]]}, "structure_relaxed_by_DFT": {"cell_angstrom": [[-5.256, 7.723, 0.0], [-10.159, -7.723, 0.0], [0.0, 0.0, 28.033]], "elements": ["F", "F", "F", "F", "F", "F", "F", "F", "Y", "Y", "F", "F", "F", "F", "Y", "Y", "Y", "Y", "F", "F", "F", "F", "Y", "Y", "F", "F", "F", "F", "F", "F", "F", "F", "F", "F", "F", "F", "F", "F", "F", "F", "Y", "Y", "F", "F", "F", "F", "Y", "Y", "Y", "Y", "F", "F", "F", "F", "Y", "Y", "F", "F", "F", "F", "F", "F", "F", "F", "F", "F", "F", "F", "F", "F", "F", "F", "Y", "Y", "F", "F", "F", "F", "Y", "Y", "Y", "Y", "F", "F", "F", "F", "Y", "Y", "F", "F", "F", "F", "F", "F", "F", "F", "Ni", "Ni", "Ni", "Ni", "Ni", "Ni", "Ni", "Ni", "Ni", "Ni", "Ni", "Ni", "Ni", "Ni", "Ni", "Ni", "Ni", "Ni", "Ni", "Ni", "Ni", "Ni", "Ni", "Ni", "Ni", "Ni", "Ni", "Ni", "Ni", "Ni", "Ni", "Ni", "Ni", "Ni", "Ni", "Ni", "Ni", "Ni", "Ni", "Ni", "Ni", "Ni", "Ni", "Ni", "Ni", "Ni", "Ni", "Ni", "Ni", "Ni", "Ni", "Ni", "Ni", "Ni", "Ni", "Ni", "Ni", "Ni", "Ni", "Ni", "Ni", "Ni", "Ni", "Ni", "Ni", "Ni", "Ni", "Ni", "Ni", "Ni", "Ni", "Ni", "Ni", "Ni", "Ni", "Ni", "Ni", "Ni", "Ni", "Ni", "Ni", "Ni", "Ni", "Ni", "Ni", "Ni", "Ni", "Ni"], "positions_angstrom": [[-11.146, -0.928, 5.5], [-3.438, -0.928, 5.5], [-6.653, 1.328, 5.818], [-9.105, -6.395, 5.818], [-11.129, -4.061, 6.091], [-8.677, 3.662, 6.091], [-13.343, -2.385, 6.112], [-5.636, -2.385, 6.112], [-13.104, -0.273, 6.529], [-5.397, -0.273, 6.529], [-5.092, 3.462, 6.693], [-7.544, -4.262, 6.693], [-3.566, 1.261, 6.56], [-11.274, 1.261, 6.56], [-9.705, -0.399, 7.004], [-1.998, -0.399, 7.004], [-2.931, 3.373, 7.166], [-10.638, 3.373, 7.166], [-1.232, 1.601, 7.388], [-8.939, 1.601, 7.388], [-5.026, 6.955, 7.369], [-7.478, -0.768, 7.369], [-9.539, -4.764, 7.475], [-7.087, 2.959, 7.475], [-9.298, -2.45, 7.773], [-6.847, 5.274, 7.773], [-11.646, -0.984, 8.098], [-3.938, -0.984, 8.098], [-5.696, 1.221, 8.188], [-13.403, 1.221, 8.188], [-11.407, -3.741, 8.595], [-8.955, 3.982, 8.595], [-3.597, 4.926, 8.676], [-6.049, -2.798, 8.676], [-9.341, -0.24, 9.17], [-1.634, -0.24, 9.17], [-3.288, 2.166, 9.217], [-10.995, 2.166, 9.217], [-5.745, 3.548, 9.325], [-8.196, -4.175, 9.325], [-5.464, 5.787, 9.659], [-7.916, -1.936, 9.659], [-10.079, -5.864, 9.786], [-7.628, 1.859, 9.786], [-13.772, -0.612, 9.885], [-6.065, -0.612, 9.885], [-12.077, -2.146, 10.058], [-4.37, -2.146, 10.058], [-5.436, 1.567, 10.396], [-13.145, 1.555, 10.387], [-11.439, 0.02, 10.57], [-3.73, 0.034, 10.588], [-9.877, -2.454, 10.656], [-7.416, 5.271, 10.678], [-1.885, 1.378, 10.813], [-9.594, 1.377, 10.796], [-11.748, -4.135, 11.127], [-9.313, 3.589, 11.109], [-4.04, 4.958, 11.268], [-6.465, -2.784, 11.231], [-8.184, -0.354, 11.294], [-5.754, 7.362, 11.348], [-3.741, 2.261, 11.809], [-11.458, 2.24, 11.79], [-6.071, 3.176, 11.922], [-8.539, -4.588, 11.916], [-11.778, -1.843, 12.284], [-4.092, -1.831, 12.264], [-5.848, 0.416, 12.324], [-13.531, 0.402, 12.311], [-10.687, -5.834, 12.704], [-8.228, 1.87, 12.649], [-10.364, -3.567, 12.884], [-7.937, 4.153, 12.873], [-2.373, 0.19, 13.066], [-10.08, 0.202, 12.961], [-8.492, -2.253, 12.956], [-6.07, 5.501, 13.125], [-4.372, 3.872, 13.326], [-6.781, -3.867, 13.267], [-7.928, -0.194, 13.486], [-5.431, 7.582, 13.563], [-13.904, -1.662, 13.904], [-6.221, -1.701, 13.857], [-12.385, -3.974, 13.757], [-9.916, 3.694, 13.723], [-12.039, -0.268, 13.92], [-4.385, -0.281, 13.911], [-4.233, 1.896, 14.348], [-11.699, 1.906, 14.379], [-6.493, 3.459, 14.464], [-8.694, -4.177, 14.475], [-10.59, -2.008, 14.494], [-3.127, -2.088, 14.539], [-6.454, 0.763, 14.699], [-13.969, 0.843, 14.653], [-10.521, 6.885, 16.726], [-8.644, 5.19, 16.548], [-11.989, 11.142, 16.516], [-10.05, 9.381, 16.607], [-12.867, 6.2, 16.66], [-10.996, 4.475, 16.649], [-9.101, 2.711, 16.622], [-12.416, 8.64, 16.581], [-13.351, 3.752, 16.512], [-11.421, 1.981, 16.497], [-14.754, 7.964, 16.629], [-15.657, 3.024, 16.676], [-13.768, 1.232, 16.614], [-17.08, 7.26, 16.742], [-15.232, 5.536, 16.553], [-17.926, 2.343, 16.633], [-16.114, 0.581, 16.664], [-14.128, -1.232, 16.66], [-17.54, 4.789, 16.652], [-8.209, 7.628, 16.686], [-16.444, -1.827, 16.663], [-19.83, 4.124, 16.706], [-11.064, 8.266, 18.593], [-9.154, 6.476, 18.599], [-7.27, 4.717, 18.551], [-10.642, 10.698, 18.575], [-13.384, 7.554, 18.571], [-11.495, 5.79, 18.626], [-9.592, 4.038, 18.562], [-12.957, 10.004, 18.541], [-13.815, 5.082, 18.548], [-11.926, 3.337, 18.529], [-10.04, 1.582, 18.559], [-16.125, 4.387, 18.588], [-14.23, 2.62, 18.574], [-12.366, 0.905, 18.586], [-15.685, 6.834, 18.609], [-18.459, 3.672, 18.602], [-16.56, 1.931, 18.603], [-14.682, 0.163, 18.59], [-18.025, 6.141, 18.619], [-18.898, 1.221, 18.602], [-16.996, -0.546, 18.626], [-15.112, -2.283, 18.618], [-11.567, 9.588, 20.555], [-9.672, 7.833, 20.555], [-7.777, 6.078, 20.555], [-5.882, 4.322, 20.555], [-13.892, 8.886, 20.555], [-11.997, 7.131, 20.555], [-10.102, 5.376, 20.555], [-8.207, 3.62, 20.555], [-14.322, 6.429, 20.555], [-12.427, 4.673, 20.555], [-10.532, 2.918, 20.555], [-16.647, 5.727, 20.555], [-14.752, 3.971, 20.555], [-12.856, 2.216, 20.555], [-10.961, 0.461, 20.555], [-18.971, 5.024, 20.555], [-17.076, 3.269, 20.555], [-15.181, 1.514, 20.555], [-13.286, -0.241, 20.555], [-19.401, 2.567, 20.555], [-17.506, 0.812, 20.555], [-15.611, -0.944, 20.555], [-10.59, 6.78, 22.556], [-8.695, 5.024, 22.556], [-12.056, 10.992, 22.556], [-10.161, 9.237, 22.556], [-12.915, 6.078, 22.556], [-11.02, 4.322, 22.556], [-9.125, 2.567, 22.556], [-12.485, 8.535, 22.556], [-13.345, 3.62, 22.556], [-11.45, 1.865, 22.556], [-14.81, 7.833, 22.556], [-15.67, 2.918, 22.556], [-13.775, 1.163, 22.556], [-17.135, 7.131, 22.556], [-15.24, 5.376, 22.556], [-17.994, 2.216, 22.556], [-16.099, 0.461, 22.556], [-14.204, -1.294, 22.556], [-17.565, 4.673, 22.556], [-8.266, 7.482, 22.556], [-16.529, -1.997, 22.556], [-19.89, 3.971, 22.556]]}, "run_times": ["search of a film's placings with PET-MAD (184 atoms): 300 s on 16 vCPUs (AMD EPYC).", "r²SCAN+rVV10 relaxation of a slab (184 atoms): 1,277 s on 60 vCPUs (AMD EPYC).", "r²SCAN+rVV10 relaxation of a slab, 4 runs (88 to 96 atoms): 84 to 489 s each on 16 vCPUs (AMD EPYC).", "r²SCAN+rVV10 levels of a slab (184 atoms): 244 s on 60 vCPUs (Intel Xeon)."]}